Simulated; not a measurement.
{"formula": "Sr2Pd5Si3", "space_group": "Ibam", "property": "plasma frequency and Fermi velocity", "method": {"name": "r²SCAN", "program": "The DFT code and BoltzTraP2 26.3.1", "known_error": "In our tests on 28 metals, its plasma frequencies missed the measured ones by 13% in the median and were mostly too high, most of all in the magnets Fe and FeSn, at 1.7 and 2.6 times the measured."}, "notes": ["BoltzTraP2 interpolated the bands from 1718 irreducible k-points. The sums over the Fermi surface are at 300 K, without spin–orbit coupling. The plasma frequency is Drude's, unscreened. All electrons are taken to have one mean free path λ, which isn't calculated. Correlations that make electrons heavier are left out."], "structure": {"cell": {"a": 9.528, "b": 12.553, "c": 6.359}, "sites": [["Sr", "8j", 0.247, 0.3676, 0], ["Pd", "4a", 0, 0, 0.25], ["Pd", "8g", 0, 0.2288, 0.25], ["Pd", "8j", 0.125, 0.6091, 0], ["Si", "4b", 0.5, 0, 0.25], ["Si", "8j", 0.1208, 0.1206, 0]], "relaxed_in": "r²SCAN", "starting_structure": "a calculated one from the Alexandria database"}, "values": {"plasma_frequency_eV": 3.08, "rms_fermi_velocity_1e5_m_per_s": 4.13, "resistivity_times_mean_free_path_1e-16_ohm_m2": 23.0, "lowest_plasma_frequency_eV": 2.32, "highest_plasma_frequency_eV": 3.97, "resistivity_times_mean_free_path_along_best_axis_1e-16_ohm_m2": 14.6, "resistivity_times_mean_free_path_along_worst_axis_1e-16_ohm_m2": 37.6}, "ground_state": {"method": "r²SCAN", "program": "dft", "energy_above_hull_meV_per_atom": 41, "magnetic_order": "none"}, "notes_on_the_results": {"notes": ["The plasma frequency is 3.97 eV along c, 2.72 along a and 2.32 along b, with a root mean square of 3.08. On their own k-mesh, these sums have 0.40 states per eV and atom at the Fermi level.", "The resistivity times λ is 14.6 × 10⁻¹⁶ Ω m² along c, 28.2 along a and 37.6 along b, with a harmonic mean of 23.0."]}, "run_times": {"this_property": ["r²SCAN single point with band energies, 11 runs (20 atoms, 144 k-points): from 12 s (bands at 38 k-points) to 2.7 min (bands at 320 k-points) on 16 vCPUs, summing to 13 min.", "BoltzTraP2, band interpolation and Boltzmann transport, 5 runs (20 atoms, 9 bands): from 3 s (38 irreducible k-points) to 15 s (1,718 irreducible k-points) on 4 vCPUs (AMD EPYC), summing to 28 s.", "Together these used 3.5 vCPU-hours."]}}